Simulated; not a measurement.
{"formula": "As2Te2S", "space_group": "R-3m", "property": "dielectric response", "method": {"name": "r²SCAN perturbation theory for the field, and r²SCAN+rVV10 finite displacements for the vibrations, at 0 K", "program": "dft", "known_error": "In our tests against measurements, in r²SCAN, electronic permittivities of main-group and closed-shell compounds were typically 4% too high (65 crystals), and static ones over 40 were from 6 to 130% too high, the largest worst (8, mostly measured at room temperature)."}, "notes": ["In our tests on crystals that have gaps under 1.5 eV and no Pb or Bi, the electronic permittivity was up to 40% off.", "The indices and the reflectance, at normal incidence, hold well below the gap and above the vibrations, and the polarisability is by Clausius and Mossotti's relation. A single permittivity is a mean over directions, and the single index and the reflectance follow from the mean electronic permittivity. The principal indices are listed lowest first, and the birefringence is their spread.", "Tensors have x along a and y in the plane of a and b, and a Born tensor is that of the atom at its site's listed position, with a row for each direction of the field.", "The listed frequencies are harmonic, at Γ and transverse, with each degenerate set given once. Stability away from Γ wasn't calculated.", "The values leave out spin–orbit coupling.", "The remaining notes are on the crystal's structure and ground state.", "Without spin–orbit coupling, a narrow gap in r²SCAN+rVV10 of a compound of Sb, Te, Hg or Tl can be too wide as well as too narrow.", "With spin–orbit coupling a gap in r²SCAN+rVV10 is usually too narrow, so it needn't be nearer the real one than the gap without."], "caution": "Some of these results are doubtful; see the notes after them.", "structure": {"cell": {"a": 3.903, "c": 29.137}, "sites": [["As", "6c", 0, 0, 0.3868], ["Te", "6c", 0, 0, 0.224], ["S", "3a", 0, 0, 0]], "relaxed_in": "r²SCAN+rVV10", "starting_structure": "a calculated one from the Alexandria database"}, "values": {"static_permittivity": 217, "electronic_permittivity": 28.9, "ionic_permittivity": 188, "refractive_index": 5.38, "principal_refractive_indices": [3.954, 5.963, 5.963], "birefringence": 2.009, "reflectance_below_the_gap": 0.471, "electronic_polarisability_Å3_per_formula_unit": 27.6, "static_permittivity_tensor": [[317, 0, 0], [0, 317, 0], [0, 0, 18.9]], "electronic_permittivity_tensor": [[35.6, 0, 0], [0, 35.6, 0], [0, 0, 15.6]], "born_charges_e": [{"site": "As", "mean": 5.78, "tensor": [[7.55, 0, 0], [0, 7.55, 0], [0, 0, 2.23]]}, {"site": "Te", "mean": -2.6, "tensor": [[-3.58, 0, 0], [0, -3.58, 0], [0, 0, -0.64]]}, {"site": "S", "mean": -6.36, "tensor": [[-7.95, 0, 0], [0, -7.95, 0], [0, 0, -3.18]]}], "infrared_active_frequencies_cm-1": [67, 180, 194, 233], "permittivity_that_each_adds": [183, 4.16, 0.0, 1.08], "other_optical_frequencies_cm-1": [47, 82, 145, 231], "highest_polar_longitudinal_frequency_cm-1": 256}, "ground_state": {"method": "r²SCAN+rVV10", "program": "dft", "energy_above_hull_meV_per_atom": 31, "magnetic_order": "none"}, "notes_on_the_results": {"notes": ["The least direct gap is only 0.81 eV in r²SCAN+rVV10, whose gaps are usually too narrow, so the electronic permittivity and the figures that grow with it may be too large. In our tests r²SCAN's ε∞ was 7% above measurement in GaAs, but 29% in Cu₂O, whose band edge has d states.", "Of the 188 that the ions add to the mean permittivity, 183 comes from the vibration at 67 cm⁻¹ (kinetic energy 61% As, 20% Te and 19% S). The polar vibrations' mean frequency, weighted by what each adds and taken over inverse squares, is 67 cm⁻¹.", "The lowest optical vibration's kinetic energy is 52% Te and 48% As, and the highest one's 69% S and 29% As.", "The structure's symmetry forbids piezoelectricity."]}, "run_times": {"this_property": ["r²SCAN+rVV10 finite-difference Γ-point phonons with their ground state, 2 runs (5 atoms): 22 s (242 k-points) and 42 s (784 k-points) on 16 vCPUs (AMD EPYC).", "r²SCAN DFPT permittivity and Born charges with their ground state (5 atoms, 242 k-points, 2,700-point k-mesh for the density and further k-points of its own for the field's response): 42 s on 16 vCPUs (AMD EPYC).", "Together these used 28 vCPU-minutes."]}}